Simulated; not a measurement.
{"formula": "Ag2CdSnTe3S", "space_group": "Cm", "property": "orbital make-up of the electronic states", "method": {"name": "r²SCAN+rVV10, with Löwdin's projections of the states", "program": "our DFT code", "known_error": "In our tests on 61 crystals, our DFT code and VASP agreed within 0.05 eV on a centre and 1 point on a share nine times in ten, but another choice of orbitals often changes a share by 10 to 60% of itself, and typically moves a centre by 0.1 eV, or by 0.3 for an early metal's d and 0.7 for a metal's p."}, "notes": ["Our DFT code projects the states on free atoms' orbitals, made orthogonal by Löwdin's method, and our own script averages over energy, so counts and shares are approximate.", "A shell's centre is the mean energy of the middle 80% of its filled states, over all its element's atoms, and its marks are the means around their 10% and 90% points. Its count includes its share of the bonds, so a formally empty shell has one too.", "In our tests against measurement (in arXiv:1505.05245 and arXiv:2007.11150), r²SCAN put the d states of Zn and Cd 1.6 to 3.2 eV too high.", "Energies are from the valence-band top, and states are counted down to −12 eV, or −17 for Cd 4d, Sn 5s, Sn 5p, Te 5s, Te 5p and S 3p. A shell may have gaps between its marks, so its centre is a mean and needn't be a level. Weight in a distant band can pull a mark far out, and the centre too.", "The shares of the highest filled and the lowest empty state are means over any states that are degenerate with them. Those within 0.3 eV can differ, since a flatter band nearby can outweigh that state.", "The rest of the states lies in shells that aren't named, such as most elements' outer s, or in no orbital, as between the atoms. Most metals' empty p shells aren't projected on, so their neighbours' counts and shares take in part of that weight.", "These states are calculated without spin–orbit coupling, which would split Sn 5p and Te 5p, and could mix or swap the make-up of the band edges.", "The remaining notes are on the crystal's structure and ground state.", "The ground state's two gaps alone don't show whether spin–orbit coupling has inverted the bands.", "r²SCAN+rVV10 puts Cu's and Ag's filled d levels too high, so such a compound's gap is typically 0.6 to 1.1 eV too narrow, and can close."], "caution": "Some of these results are doubtful; see the notes after them.", "structure": {"cell": {"a": 8.718, "b": 8.917, "c": 7.639, "beta": 124.2}, "sites": [["Ag", "4b", 0, 0.2223, 0], ["Cd", "2a", 0.4844, 0, 0.4593], ["Sn", "2a", 0.0101, 0, 0.4706], ["Te", "2a", 0.6242, 0, 0.2003], ["Te", "4b", 0.12, 0.2478, 0.7318], ["S", "2a", 0.1255, 0, 0.2416]], "relaxed_in": "r²SCAN+rVV10", "starting_structure": "a calculated one from the Open Quantum Materials Database"}, "values": {"filled_shells": {"Ag 4d": {"electrons_per_atom": 9.9, "centre_eV": -3.87, "lower_mark_eV": -4.8, "upper_mark_eV": -2.1}, "Cd 4d": {"electrons_per_atom": 10.0, "centre_eV": -8.83, "lower_mark_eV": -9.0, "upper_mark_eV": -8.7}, "Sn 5s": {"electrons_per_atom": 1.4, "centre_eV": -8.38, "lower_mark_eV": -12.8, "upper_mark_eV": -5.4}, "Sn 5p": {"electrons_per_atom": 2.1, "centre_eV": null, "lower_mark_eV": null, "upper_mark_eV": -2.0}, "Te 5s": {"electrons_per_atom": 1.8, "centre_eV": -11.35, "lower_mark_eV": -12.0, "upper_mark_eV": -7.2}, "Te 5p": {"electrons_per_atom": 4.6, "centre_eV": -2.66, "lower_mark_eV": -5.1, "upper_mark_eV": -0.7}, "S 3p": {"electrons_per_atom": 4.9, "centre_eV": -3.56, "lower_mark_eV": -5.8, "upper_mark_eV": -1.3}}, "shares_within_0.3_eV_of_the_valence_band_top_percent": {"Te 5p": 75, "Ag 4d": 16, "S 3p": 5, "Sn 5p": 1, "the rest": 3}, "shares_within_0.3_eV_of_the_conduction_band_bottom_percent": {"Te 5p": 39, "Sn 5s": 17, "Te 5s": 8, "S 3p": 5, "Ag 4d": 4, "Sn 5p": 1, "the rest": 26}, "shares_of_the_highest_filled_state_percent": {"Te 5p": 71, "Ag 4d": 16, "S 3p": 9, "Sn 5s": 1, "Cd 4d": 1, "the rest": 2}, "shares_of_the_lowest_empty_state_percent": {"Te 5p": 37, "Sn 5s": 15, "Te 5s": 12, "Ag 4d": 4, "S 3p": 1, "the rest": 31}}, "ground_state": {"method": "r²SCAN+rVV10", "program": "our DFT code", "energy_above_hull_meV_per_atom": 53, "magnetic_order": "none"}, "notes_on_the_results": {"notes": ["Part of Sn 5p lies far down, among the s bands, which pull its lower mark down to −11.9 eV, and can pull its centre too, which comes out at −4.99 eV, so neither is given as a value.", "At the conduction-band bottom the band is so light that few k-points lie near it, so the shares within 0.3 eV of it may be off by 10 points."]}, "run_times": {"this_property": ["Our DFT code, r²SCAN+rVV10 single point with density of states (8 atoms, 5×5×5 k-mesh, 900-point k-mesh for the density of states): 79 s on 16 vCPUs (Intel Xeon)."]}}